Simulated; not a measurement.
{"formula": "BaZrSi3O9", "space_group": "P-6c2", "property": "piezoelectric response", "method": {"name": "r²SCAN, from the Berry phases and stresses of strained cells, the Born charges and the vibrations at Γ, at 0 K", "program": "dft", "known_error": "In our tests of r²SCAN on three crystals like wurtzite, d₃₃ was 2 to 20% from the measured one, and a soft crystal's coefficients, or those whose electrons' and atoms' parts largely cancel, can be much further off."}, "notes": ["The coefficients are the independent ones of one domain, in Voigt's notation, with x along a and y in the plane of a and b. e is for a held strain, and d for a free crystal. Both change sign in the inverted crystal.", "The remaining notes are on the crystal's structure and ground state.", "The gap in r²SCAN is typically 20 to 30% too narrow, by our tests."], "values": {"largest_longitudinal_e_C_per_m2": 0.17, "largest_longitudinal_d_pC_per_N": 1.6, "largest_shear_d_pC_per_N": 3.3, "size_of_hydrostatic_d_pC_per_N": 0.0, "largest_longitudinal_g_mV_m_per_N": 20.9, "largest_thickness_coupling_k2_percent": 0.2, "largest_shear_thickness_coupling_k2_percent": 0.7, "largest_clamped_film_e31f_C_per_m2": 0.24, "largest_harvesting_figure_GPa": 0.71, "e_C_per_m2": {"e22": 0.17}, "d_pC_per_N": {"d22": 1.6}, "elastic_constants_GPa": {"C11": 172, "C12": 69.2, "C13": 80.2, "C33": 188, "C44": 51.9}}, "structure": {"cell": {"a": 6.785, "c": 10.059}, "sites": [["Ba", "2a", 0, 0, 0], ["Zr", "2c", "1/3", "2/3", 0], ["Si", "6k", 0.4436, 0.054, 0.25], ["O", "6k", 0.4213, 0.2842, 0.25], ["O", "12l", 0.0857, 0.4061, 0.117]], "relaxed_in": "r²SCAN", "starting_structure": "a calculated one from the Materials Project"}, "ground_state": {"method": "r²SCAN", "program": "dft", "energy_above_hull_meV_per_atom": 0, "magnetic_order": "none"}, "notes_on_the_results": {"notes": ["The longitudinal e is largest in size along the lattice's [1 −1 0], at +0.17 C/m². Of that, +0.05 comes from the electrons with the atoms held, and +0.12 from the atoms' shifts, to which the vibration at 110 cm⁻¹ (69% Ba and 17% O, by kinetic energy) gives +0.34.", "A plate's most nearly longitudinal thickness vibration has a coupling k² of up to 0.2%, with the plate's normal along the lattice's [1 −1 0]. Along it, the static permittivity with the cell held is 8.8, and the stiffness against stretching is 172 GPa. A shear thickness vibration's k² is up to 0.7%, with the normal along a. Its motion is along (x, y, z) = (0.00, 1.00, 0.00), with an e of 0.17 C/m² in size and a stiffness at zero field of 51.3 GPa. The static permittivity along that normal is 8.8.", "In a film that its substrate holds in the plane, the transverse coefficient e₃₁,f, which is the charge on its faces for a stretch in the plane, is up to 0.24 C/m² in size, with the film's normal along the lattice's [1 −1 0]. With that normal, e₃₁,f is −0.24 C/m² for a stretch along (x, y, z) = (0.50, 0.87, 0.00), against −0.08 for one across that. Of the −0.24, −0.06 comes from the electrons with the atoms held, and −0.18 from the atoms' shifts, to which the vibration at 110 cm⁻¹ (69% Ba and 17% O, by kinetic energy) gives −0.47. The harvesting figure e₃₁,f²/ε is up to 0.71 GPa, with the normal along the lattice's [1 −1 0], where the film's relative permittivity is 8.8.", "In size, the largest longitudinal d is 1.6 pC/N, along the lattice's [1 −1 0]. The largest voltage coefficient g of a plate with electrodes on its faces, which is d over the free crystal's permittivity, both along its normal, is 20.9 mV m/N, along the lattice's [1 −1 0]. The largest shear coefficient of any cut is 3.3 pC/N in size, with the field along a, and the shear in a plane that contains the field. The crystal isn't polar, so an equal pressure on all sides gives no polarisation."]}, "run_times": {"this_property": ["r²SCAN DFPT Γ-point phonons, permittivity and Born charges with their ground state (28 atoms, 48 k-points, further k-points of its own for the field's response): 77 s on 16 vCPUs (AMD EPYC).", "r²SCAN single point with Berry-phase polarisation, 3 runs (28 atoms, 48 k-points): 15 to 16 s each on 4 vCPUs (AMD EPYC), summing to 46 s.", "r²SCAN single point with Berry-phase polarisation, 2 runs (28 atoms, 48 k-points): 9 to 11 s each on 16 vCPUs (AMD EPYC).", "Together these used 29 vCPU-minutes."]}}